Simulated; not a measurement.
{"formula": "Ta6NiSn2", "space_group": "P-62m", "property": "Bader charges", "method": {"name": "r²SCAN, with Bader's analysis of the density", "program": "our DFT code", "known_error": "In our tests on over 100 crystals, our DFT code's and VASP's mean charges of an element differed by 0.01 e in the median, and by about 0.3 e at most, in perchlorates, where our DFT code's match a calculation with all the electrons."}, "notes": ["Sites are numbered by element in the order of the structure's list, and are given only where an element's atoms differ by 0.05 e or more.", "A Bader charge is not an oxidation state: in a salt it's usually smaller, and in an alloy it also counts how the atoms share the space.", "Our own script averages the atoms' charges, and gives any maximum of the density on a bond between two like atoms of a non-metal or metalloid to those atoms.", "Electrons between the atoms, as in an electride, count as an atom's unless the density has a maximum there.", "The values leave out spin–orbit coupling."], "structure": {"cell": {"a": 7.345, "c": 3.475}, "sites": [["Ta", "3f", 0.3818, 0, 0], ["Ta", "3g", 0.7588, 0, 0.5], ["Ni", "1a", 0, 0, 0], ["Sn", "2d", "1/3", "2/3", 0.5]], "relaxed_in": "r²SCAN", "starting_structure": "a calculated one from the Alexandria database"}, "values": {"mean_charges_e": {"Ta": 0.61, "Ni": -1.51, "Sn": -1.08}, "charges_of_unlike_sites_e": {"Ta1": 0.55, "Ta2": 0.67}, "mean_basin_volumes_Å3": {"Ta": 17.1, "Ni": 14.6, "Sn": 22.4}}, "ground_state": {"method": "r²SCAN", "program": "our DFT code", "energy_above_hull_meV_per_atom": 95, "magnetic_order": "none"}, "run_times": {"this_property": ["Our DFT code, r²SCAN single point with Bader charges (9 atoms, 686 k-points): 49 s on 4 vCPUs (AMD EPYC)."]}}